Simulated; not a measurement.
{"formula": "Ti4O7", "space_group": "C2/m", "property": "Bader charges", "method": {"name": "r²SCAN+U (U = 1.4 eV on Ti), with Bader's analysis of the density", "program": "our DFT code", "known_error": "In our tests on over 100 crystals, our DFT code's and VASP's mean charges of an element differed by 0.01 e in the median, and by about 0.3 e at most, in perchlorates, where our DFT code's match a calculation with all the electrons."}, "notes": ["Sites are numbered by element in the order of the structure's list, and are given only where an element's atoms differ by 0.05 e or more.", "A Bader charge is not an oxidation state: in a salt it's usually smaller, and in an alloy it also counts how the atoms share the space.", "Our own script averages the atoms' charges, and gives any maximum of the density on a bond between two like atoms of a non-metal or metalloid to those atoms.", "The remaining notes are on the crystal's structure and ground state.", "r²SCAN+U can choose the wrong magnetic order, or give one to a crystal that really has none.", "A U can give moments to a compound with one d electron that really has none, as it does the metal SrVO₃, and VO₂, whose ions really pair."], "structure": {"cell": {"a": 6.264, "b": 8.854, "c": 5.105, "beta": 99.63}, "sites": [["Ti", "4g", 0, 0.313, 0], ["Ti", "4i", 0.2576, 0, 0.392], ["O", "2c", 0, 0, 0.5], ["O", "4i", 0.4313, 0, 0.7355], ["O", "8j", 0.2308, 0.1732, 0.1913]], "relaxed_in": "r²SCAN+U (U = 1.4 eV on Ti)", "starting_structure": "a calculated one from the Alexandria database"}, "values": {"mean_charges_e": {"Ti": 2.21, "O": -1.27}, "charges_of_unlike_sites_e": {"Ti1": 2.1, "Ti2": 2.33, "O1": -1.16, "O2": -1.33, "O3": -1.26}, "mean_basin_volumes_Å3": {"Ti": 8.2, "O": 15.2}}, "ground_state": {"method": "r²SCAN+U", "program": "our DFT code", "energy_above_hull_meV_per_atom": 43, "magnetic_order": "antiferromagnetic"}, "notes_on_the_results": {"notes": ["The remaining notes are on the crystal's structure and ground state.", "Another structure of this formula, one from the Materials Project in space group P1, lies 39 meV per atom below the crystal."]}, "run_times": {"this_property": ["Our DFT code, r²SCAN+U single point with Bader charges (11 atoms, 288 k-points, spin-polarised): 30 s on 16 vCPUs (AMD EPYC)."]}}